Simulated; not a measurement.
{"material": "amorphous Zr₀.₉Si₀.₁O₂ on monolayer MoS₂", "family": "amorphous insulators on monolayer channels", "design": {"channel": "MoS2", "host": "Zr", "guest": "Si", "share": 0.1, "nitrogen": 0}, "what": "one periodic stack of amorphous Zr₀.₉Si₀.₁O₂ and monolayer MoS₂, with two interfaces", "formula": "Mo12Zr33H8O78S24Si4", "method": "A stack is periodic, with one perfect trigonal prismatic sheet of 12 formula units between the two faces of a film of the insulator. The film was melted and quenched alone by the learned potential PET-MAD, with every mass set to 25 u, and four hydrogens on each face, which extra anions balance (two H₂O in an oxide). Restraints kept it within 21 Å, the anions apart, and each hydrogen on an anion near its face. That potential, with D3's dispersion, laid the sheet on the film and set the stack's height. Then r²SCAN+rVV10 relaxed its atoms for up to about eight steps at Γ, and r²SCAN at one other k-point lined up the sheet and the film's middle by the potentials at their atoms. The insulator's edges are medians over 6 cells of the glass alone, which PET-MAD quenched and r²SCAN relaxed. They are from PBE0 with 1/ε∞ of exact exchange, in one snapshot of PET-MAD's zero-point and 300 K vibrations. The sheet is cut from the 2H crystal, as r²SCAN+rVV10 relaxes that. Its edges are the free sheet's in HSE06, each moved as spin–orbit coupling moves r²SCAN's. The code is our DFT code, but for the crystal, the spin–orbit shifts and the glass's ε∞, which are VASP's.", "check_against_measurements": {"summary": "This method failed its check, against 20 barriers for holes by photoemission on MoS₂ and WS₂ of one or more layers. A change of insulator was 1.31 eV off (root mean square), where 0.5 was allowed and predicting no change gives 1.28. The values were 1.0 eV off, and the worst, one each of TiO₂ and ZnO, 2.5 eV. Three changes of channel on silica were 0.95 eV off, against 0.57. Six conduction edges by internal photoemission were from 0.4 eV too low to 1.4 eV too high. These figures are from before hydrogen was tethered to the anions in the melt. The channel's gap, which the barrier for electrons subtracts, is unchecked, as are the density, the permittivity and the bonds.", "properties": {}}, "caveats": ["The barriers rest on the dipoles of the film's faces, which the potential and the assumed amount of hydrogen set, and the standard errors leave that out. The potential feels no long-range field, and nothing keeps a film unpolarised. So a stack's barriers are for the film's middle, between faces whose own can differ by 2 eV. An insulator that is grown on a sheet may meet it quite differently, and its screening of the sheet's gap isn't included.", "A stack has a gap if r²SCAN gives it over 0.3 eV at its one k-point. The others are averaged in, and the mean is unsound if they are the majority.", "By our own rule, a cell is partly crystallised if its cations' strongest Bragg peak is over half a perfect crystal's. Glassy ones have 0.15 to 0.4 of it, and some lie between.", "The hybrid's gaps of these glasses can miss those of real films by about 2 eV either way. Silica's is 9.9 eV against a measured 8.9 (Afanas'ev and Stesmans, 2000).", "The quick quench leaves defects in some films, such as molecules of water, or silicon with under four anions."], "against_photoemission": "This very pair wasn't compared. In the check's ZrO₂ on monolayer MoS₂, the barrier for holes is 1.51 eV below one group's measured value. In the check's ZrO₂ on multilayer MoS₂, the barrier for holes is 0.23 eV above one group's measured value. Those two groups' measurements conflict by about 1.7 eV, once the calculated change with thickness is allowed for. This design may miss by another amount.", "this_stack": {"electron_barrier_ev": 1.742, "hole_barrier_ev": 1.868, "r2scan_gap_at_one_k_point_ev": 2.139}, "mean_of_all_stacks": {"electron_barrier_ev": 1.782, "hole_barrier_ev": 1.828, "percent_with_a_gap": 100.0}, "partly_crystallised": false, "strongest_bragg_peak_of_the_cations": 0.232, "closest_pair_across_without_hydrogen": {"atoms": "S–O", "angstrom": 3.02}, "hydrogens_on_no_anion": 0, "oxygens_with_two_or_more_hydrogens": 1, "silicons_with_under_four_anions": 0, "quench_ps": 13.8, "structure_from_learned_potential": {"lattice_angstrom": [[11.0, 0.0, 0.0], [-5.5, 9.526, 0.0], [0.0, 0.0, 26.06]], "sites_fractional": [["Mo", 0.1542, 0.6634, 0.056], ["S", 0.8214, 0.3302, 0.9963], ["S", 0.8214, 0.33, 0.1156], ["Mo", 0.3212, 0.9967, 0.0557], ["S", 0.9877, 0.6626, 0.9963], ["S", 0.9876, 0.6636, 0.1155], ["Mo", 0.1537, 0.1632, 0.055], ["S", 0.8217, 0.8308, 0.9961], ["S", 0.8223, 0.8319, 0.1152], ["Mo", 0.3208, 0.497, 0.056], ["S", 0.9876, 0.1641, 0.9957], ["S", 0.9886, 0.1639, 0.1151], ["Mo", 0.4881, 0.8312, 0.0559], ["S", 0.1544, 0.4972, 0.9964], ["S", 0.1542, 0.4969, 0.1157], ["Mo", 0.4877, 0.3297, 0.0556], ["S", 0.1549, 0.9966, 0.9958], ["S", 0.1551, 0.9981, 0.115], ["Mo", 0.6552, 0.6647, 0.0559], ["S", 0.3217, 0.3312, 0.9959], ["S", 0.3191, 0.3283, 0.1145], ["Mo", 0.8224, 0.9976, 0.0556], ["S", 0.4873, 0.6641, 0.9967], ["S", 0.4883, 0.6653, 0.1154], ["Mo", 0.6551, 0.1636, 0.0558], ["S", 0.3207, 0.8299, 0.9963], ["S", 0.321, 0.8307, 0.1155], ["Mo", 0.8216, 0.4963, 0.056], ["S", 0.4882, 0.1632, 0.9962], ["S", 0.4879, 0.1635, 0.1153], ["Mo", 0.9879, 0.8302, 0.0556], ["S", 0.6555, 0.4973, 0.9965], ["S", 0.6549, 0.4972, 0.1153], ["Mo", 0.9877, 0.3298, 0.0558], ["S", 0.6551, 0.9973, 0.9961], ["S", 0.6557, 0.9978, 0.1154], ["Zr", 0.7123, 0.5656, 0.6336], ["Zr", 0.0327, 0.7255, 0.3845], ["O", 0.2604, 0.246, 0.3696], ["O", 0.6758, 0.3439, 0.6241], ["O", 0.455, 0.3789, 0.2976], ["O", 0.8727, 0.7828, 0.4205], ["O", 0.4953, 0.7581, 0.8347], ["O", 0.2597, 0.378, 0.7766], ["O", 0.1447, 0.1772, 0.4665], ["Zr", 0.3513, 0.5866, 0.6194], ["O", 0.7988, 0.7693, 0.6387], ["O", 0.8468, 0.9462, 0.7191], ["O", 0.5171, 0.5441, 0.6061], ["Zr", 0.3581, 0.2918, 0.4488], ["O", 0.3889, 0.116, 0.3329], ["Zr", 0.0592, 0.2111, 0.3212], ["O", 0.7558, 0.768, 0.5358], ["O", 0.8475, 0.2727, 0.4411], ["O", 0.2675, 0.8328, 0.4505], ["O", 0.4441, 0.3586, 0.5193], ["Zr", 0.4719, 0.9352, 0.606], ["O", 0.1349, 0.4324, 0.3614], ["Zr", 0.063, 0.1312, 0.5422], ["O", 0.6537, 0.5788, 0.4596], ["O", 0.0343, 0.3105, 0.5154], ["O", 0.1103, 0.5224, 0.6197], ["O", 0.9446, 0.022, 0.6069], ["O", 0.1165, 0.8508, 0.6689], ["O", 0.3675, 0.9705, 0.7981], ["O", 0.5541, 0.0165, 0.3896], ["Zr", 0.9956, 0.996, 0.418], ["O", 0.904, 0.5754, 0.657], ["O", 0.3244, 0.8202, 0.5423], ["O", 0.5929, 0.4672, 0.6983], ["Zr", 0.5526, 0.5869, 0.5284], ["O", 0.7332, 0.3, 0.3618], ["O", 0.3256, 0.7513, 0.6442], ["O", 0.0413, 0.4812, 0.7164], ["O", 0.9787, 0.9969, 0.3329], ["O", 0.2029, 0.3087, 0.2642], ["O", 0.2, 0.0643, 0.5728], ["O", 0.8987, 0.568, 0.4356], ["O", 0.873, 0.3548, 0.5686], ["O", 0.9454, 0.2382, 0.6658], ["O", 0.927, 0.6882, 0.3223], ["Zr", 0.1007, 0.34, 0.7185], ["Si", 0.4067, 0.2669, 0.3437], ["O", 0.7293, 0.255, 0.7055], ["O", 0.6365, 0.6761, 0.8981], ["Zr", 0.8722, 0.6958, 0.498], ["O", 0.8667, 0.1691, 0.3091], ["O", 0.0695, 0.9494, 0.7537], ["O", 0.3717, 0.5761, 0.2867], ["O", 0.4218, 0.2606, 0.6256], ["Zr", 0.6493, 0.7451, 0.4151], ["Zr", 0.8412, 0.8013, 0.2993], ["O", 0.9901, 0.1811, 0.3967], ["Zr", 0.7214, 0.3827, 0.424], ["O", 0.3533, 0.0963, 0.457], ["Zr", 0.4433, 0.8249, 0.7726], ["Zr", 0.2542, 0.9508, 0.5147], ["Zr", 0.7398, 0.9138, 0.5804], ["O", 0.2456, 0.779, 0.7395], ["O", 0.2002, 0.2857, 0.5915], ["O", 0.134, 0.9322, 0.3917], ["O", 0.5723, 0.5811, 0.8029], ["Zr", 0.1115, 0.3604, 0.4401], ["O", 0.6704, 0.7235, 0.3407], ["Zr", 0.0717, 0.5139, 0.5439], ["O", 0.021, 0.9239, 0.237], ["O", 0.3203, 0.4524, 0.4494], ["Zr", 0.5581, 0.2899, 0.5578], ["Zr", 0.5394, 0.2451, 0.6898], ["Zr", 0.4579, 0.5084, 0.7399], ["O", 0.0151, 0.6611, 0.5345], ["Si", 0.6204, 0.7184, 0.8394], ["Zr", 0.3451, 0.7071, 0.4798], ["O", 0.709, 0.5246, 0.5534], ["O", 0.5268, 0.7712, 0.589], ["O", 0.4298, 0.7063, 0.4], ["O", 0.3985, 0.1945, 0.7439], ["O", 0.6563, 0.2755, 0.4934], ["O", 0.7731, 0.8512, 0.8251], ["O", 0.7731, 0.9526, 0.4135], ["O", 0.4368, 0.0774, 0.5604], ["Zr", 0.7674, 0.1363, 0.3767], ["Zr", 0.1302, 0.6763, 0.6775], ["O", 0.2947, 0.5629, 0.5436], ["Zr", 0.8019, 0.1999, 0.5147], ["O", 0.5401, 0.7369, 0.4852], ["O", 0.4279, 0.0336, 0.6718], ["O", 0.6643, 0.9876, 0.6465], ["Zr", 0.2632, 0.9855, 0.7309], ["Si", 0.3653, 0.435, 0.2645], ["O", 0.8613, 0.0467, 0.5167], ["O", 0.0839, 0.106, 0.85], ["Zr", 0.9782, 0.9282, 0.6714], ["O", 0.9571, 0.1823, 0.7657], ["O", 0.6167, 0.9962, 0.7616], ["Zr", 0.2917, 0.622, 0.3459], ["O", 0.4703, 0.6895, 0.727], ["O", 0.1408, 0.5522, 0.4641], ["O", 0.4505, 0.4866, 0.2103], ["O", 0.0415, 0.9135, 0.4961], ["O", 0.5158, 0.3392, 0.394], ["Zr", 0.3591, 0.9758, 0.3896], ["O", 0.2262, 0.7651, 0.3502], ["O", 0.2916, 0.4495, 0.6819], ["Zr", 0.7679, 0.0806, 0.7107], ["Zr", 0.9478, 0.0039, 0.7946], ["O", 0.649, 0.0364, 0.5541], ["Si", 0.255, 0.1886, 0.6189], ["Zr", 0.8759, 0.3781, 0.6497], ["O", 0.1738, 0.1206, 0.6725], ["O", 0.7498, 0.7489, 0.2317], ["H", 0.6507, 0.6872, 0.2258], ["H", 0.1209, 0.9762, 0.2425], ["H", 0.4961, 0.4358, 0.1994], ["H", 0.005, 0.9014, 0.2009], ["H", 0.4351, 0.0617, 0.8109], ["H", 0.1217, 0.1062, 0.8831], ["H", 0.2389, 0.3223, 0.8074], ["H", 0.5668, 0.5829, 0.908]]}, "structure_after_r2scan": {"lattice_angstrom": [[11.0, 0.0, 0.0], [-5.5, 9.526, 0.0], [0.0, 0.0, 26.06]], "sites_fractional": [["Mo", 0.1418, 0.6698, 0.052], ["S", 0.8087, 0.3364, 0.9921], ["S", 0.8087, 0.3362, 0.112], ["Mo", 0.3086, 0.003, 0.0518], ["S", 0.9749, 0.6693, 0.992], ["S", 0.9751, 0.67, 0.1119], ["Mo", 0.1411, 0.1694, 0.0513], ["S", 0.8083, 0.8365, 0.992], ["S", 0.8091, 0.8373, 0.1117], ["Mo", 0.3085, 0.5034, 0.0522], ["S", 0.9746, 0.1699, 0.9916], ["S", 0.9753, 0.1696, 0.1117], ["Mo", 0.475, 0.8364, 0.052], ["S", 0.1421, 0.5034, 0.9921], ["S", 0.1418, 0.5032, 0.1121], ["Mo", 0.4745, 0.3357, 0.052], ["S", 0.1416, 0.0025, 0.9916], ["S", 0.1418, 0.0034, 0.1114], ["Mo", 0.6417, 0.6703, 0.0521], ["S", 0.3087, 0.3371, 0.9917], ["S", 0.3062, 0.3345, 0.1112], ["Mo", 0.8087, 0.0032, 0.0517], ["S", 0.4746, 0.6699, 0.9924], ["S", 0.4751, 0.6705, 0.1121], ["Mo", 0.642, 0.1699, 0.052], ["S", 0.3084, 0.8362, 0.992], ["S", 0.3085, 0.8366, 0.1118], ["Mo", 0.8088, 0.5028, 0.0521], ["S", 0.4753, 0.1697, 0.992], ["S", 0.475, 0.1696, 0.1119], ["Mo", 0.9748, 0.8362, 0.0517], ["S", 0.6417, 0.5026, 0.9927], ["S", 0.642, 0.5029, 0.1118], ["Mo", 0.9753, 0.3365, 0.0519], ["S", 0.6416, 0.003, 0.9919], ["S", 0.6421, 0.0032, 0.1118], ["Zr", 0.7163, 0.5637, 0.6348], ["Zr", 0.0344, 0.7237, 0.385], ["O", 0.2654, 0.2453, 0.3711], ["O", 0.6805, 0.3416, 0.6256], ["O", 0.4602, 0.3769, 0.2987], ["O", 0.8755, 0.7809, 0.4231], ["O", 0.5012, 0.7585, 0.8355], ["O", 0.2627, 0.3736, 0.7776], ["O", 0.1504, 0.1755, 0.4675], ["Zr", 0.3572, 0.5864, 0.6214], ["O", 0.8038, 0.7666, 0.6414], ["O", 0.8523, 0.9462, 0.7209], ["O", 0.5216, 0.5426, 0.6076], ["Zr", 0.3638, 0.2895, 0.4506], ["O", 0.3931, 0.1141, 0.3346], ["Zr", 0.0653, 0.2092, 0.3227], ["O", 0.7585, 0.7641, 0.5379], ["O", 0.8518, 0.2701, 0.4422], ["O", 0.2751, 0.8321, 0.4527], ["O", 0.4485, 0.3552, 0.5211], ["Zr", 0.4763, 0.9333, 0.6079], ["O", 0.1436, 0.4309, 0.3627], ["Zr", 0.067, 0.1264, 0.5433], ["O", 0.656, 0.5759, 0.4611], ["O", 0.0383, 0.3072, 0.5165], ["O", 0.1164, 0.522, 0.6208], ["O", 0.9484, 0.0186, 0.6081], ["O", 0.1217, 0.8504, 0.6708], ["O", 0.3729, 0.9692, 0.7996], ["O", 0.5586, 0.0152, 0.3909], ["Zr", 0.9994, 0.9943, 0.4199], ["O", 0.909, 0.5739, 0.6582], ["O", 0.3263, 0.8156, 0.5447], ["O", 0.598, 0.4649, 0.7001], ["Zr", 0.5542, 0.5838, 0.53], ["O", 0.739, 0.2983, 0.3629], ["O", 0.3315, 0.7511, 0.6466], ["O", 0.0468, 0.4785, 0.7169], ["O", 0.984, 0.9952, 0.3352], ["O", 0.2076, 0.3038, 0.2654], ["O", 0.2046, 0.062, 0.5752], ["O", 0.9017, 0.5658, 0.4358], ["O", 0.8774, 0.3529, 0.5698], ["O", 0.9505, 0.2367, 0.6662], ["O", 0.9316, 0.6941, 0.3225], ["Zr", 0.1062, 0.3367, 0.7186], ["Si", 0.4114, 0.2653, 0.3451], ["O", 0.7353, 0.2541, 0.707], ["O", 0.6372, 0.672, 0.8988], ["Zr", 0.8749, 0.6935, 0.4999], ["O", 0.8731, 0.1671, 0.3105], ["O", 0.0744, 0.9488, 0.7554], ["O", 0.3765, 0.5728, 0.2869], ["O", 0.4265, 0.2595, 0.6273], ["Zr", 0.6533, 0.7431, 0.4169], ["Zr", 0.8423, 0.8031, 0.2998], ["O", 0.9946, 0.1796, 0.3982], ["Zr", 0.7264, 0.3795, 0.4252], ["O", 0.3582, 0.0941, 0.4582], ["Zr", 0.446, 0.8219, 0.7734], ["Zr", 0.2589, 0.9478, 0.5165], ["Zr", 0.744, 0.9127, 0.5815], ["O", 0.2482, 0.7777, 0.7411], ["O", 0.2034, 0.2827, 0.5924], ["O", 0.1372, 0.9293, 0.3944], ["O", 0.5792, 0.581, 0.8037], ["Zr", 0.1178, 0.3584, 0.4414], ["O", 0.6739, 0.724, 0.3421], ["Zr", 0.0768, 0.5108, 0.545], ["O", 0.0035, 0.9416, 0.2344], ["O", 0.3263, 0.4505, 0.4514], ["Zr", 0.5634, 0.2874, 0.5592], ["Zr", 0.545, 0.244, 0.6914], ["Zr", 0.4613, 0.5037, 0.7418], ["O", 0.0166, 0.6552, 0.535], ["Si", 0.6254, 0.7181, 0.8402], ["Zr", 0.3503, 0.7055, 0.4816], ["O", 0.712, 0.5216, 0.5549], ["O", 0.5315, 0.7698, 0.5907], ["O", 0.4334, 0.7006, 0.4011], ["O", 0.4037, 0.1931, 0.7452], ["O", 0.6614, 0.273, 0.495], ["O", 0.7788, 0.8518, 0.8267], ["O", 0.7771, 0.9511, 0.4144], ["O", 0.4407, 0.0743, 0.5618], ["Zr", 0.7723, 0.1334, 0.3777], ["Zr", 0.1338, 0.6743, 0.679], ["O", 0.3029, 0.5616, 0.5452], ["Zr", 0.8072, 0.1973, 0.5159], ["O", 0.5463, 0.7379, 0.4868], ["O", 0.4337, 0.0324, 0.6734], ["O", 0.6698, 0.9864, 0.6477], ["Zr", 0.268, 0.9843, 0.7327], ["Si", 0.3696, 0.4312, 0.2651], ["O", 0.8658, 0.0428, 0.5175], ["O", 0.093, 0.1131, 0.8501], ["Zr", 0.9831, 0.9268, 0.673], ["O", 0.9606, 0.1814, 0.7662], ["O", 0.6205, 0.9925, 0.7622], ["Zr", 0.2979, 0.6209, 0.3461], ["O", 0.4724, 0.6848, 0.7283], ["O", 0.146, 0.5497, 0.4659], ["O", 0.4517, 0.479, 0.2102], ["O", 0.0457, 0.9122, 0.499], ["O", 0.5203, 0.3373, 0.3954], ["Zr", 0.3632, 0.974, 0.3914], ["O", 0.229, 0.7618, 0.3529], ["O", 0.2975, 0.4457, 0.6826], ["Zr", 0.7723, 0.0799, 0.712], ["Zr", 0.9534, 0.0044, 0.796], ["O", 0.6542, 0.0359, 0.5555], ["Si", 0.2595, 0.1877, 0.6205], ["Zr", 0.8815, 0.3769, 0.6509], ["O", 0.1778, 0.1211, 0.6743], ["O", 0.7496, 0.7431, 0.2321], ["H", 0.6527, 0.6738, 0.2255], ["H", 0.1039, 0.9983, 0.2317], ["H", 0.4886, 0.4217, 0.1976], ["H", 0.9655, 0.9077, 0.2007], ["H", 0.4406, 0.0595, 0.8133], ["H", 0.1258, 0.1128, 0.8841], ["H", 0.2379, 0.315, 0.808], ["H", 0.5858, 0.5723, 0.9044]]}, "definitions": "The barrier for holes is the channel's valence edge less the insulator's, and that for electrons is the insulator's conduction edge less the channel's. By our own rule, the glass's valence edge passes over one filled level for every 20 anions, which in oxides usually puts it 0.2 to 0.7 eV under the highest, and with nitrogen can put it further. Its conduction edge passes over up to as many empty levels that are spread over fewer than ten atoms.", "run_times": ["r²SCAN and HSE06 on the channel in our DFT code, 2 runs (3 to 12 atoms): 8 to 30 s each on 16 vCPUs (AMD EPYC, Intel Xeon).", "melt, quench and vibrations of the glass with PET-MAD, 6 runs (99 atoms): 1,009 to 1,249 s each on 4 vCPUs (Intel Xeon).", "r²SCAN relaxation of the glass in our DFT code, 6 runs (99 atoms): 98 to 351 s each on 16 vCPUs (AMD EPYC, Intel Xeon).", "levels of the glass in our DFT code, once with HSE06 and twice with dielectric-dependent PBE0, 6 runs (99 atoms): 183 to 368 s each on 16 vCPUs (AMD EPYC).", "melt and quench of the film with PET-MAD, 16 runs (123 atoms): 1,449 to 3,021 s each on 4 vCPUs (AMD EPYC).", "relaxation of the sheet on the film with PET-MAD and D3, 16 runs (159 atoms): 525 to 698 s each on 4 vCPUs (AMD EPYC).", "r²SCAN+rVV10 relaxation of the stack in our DFT code, 16 runs (159 atoms): 65 to 202 s each on 16 vCPUs (AMD EPYC, Intel Xeon)."]}